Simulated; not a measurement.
{"formula": "C26H32CaN2O14P2", "space_group": "P-1", "property": "relaxed structure and formation energy", "method": {"name": "r²SCAN+rVV10", "program": "dft", "known_error": "On molecular and organic crystals with hydrogen in our tests, none with a Hubbard U, it put 14 formation energies 0.1 eV per atom below their measured enthalpies, and made volumes 5% too small, on average. Its competing phases and elements may have used any of our builds. Put on one zero, their energies agreed within 0.13 meV per atom in nine of ten, but about one magnetic run in fifty ended in another state."}, "notes": ["The hull is built from a list of measured and predicted phases of these elements, in the same method. Most of those were relaxed by a learned potential and then loosely by DFT, which in a few left the potential's cell as it was.", "The formation energy leaves out zero-point energy, which matters with so much hydrogen.", "The cohesive energy is relative to free atoms, and not to free molecules.", "An organic compound can lie far above the hull and still keep, since its bonds change only over high barriers.", "The groups are judged by their atoms' distances, and leave out bonds to metals.", "A label such as C1 counts that element's sites, in the structure's order.", "The formation energy is relative to fcc Ca, graphite, black P (measured enthalpies usually start from red P or else from white P, which lies higher), O₂ molecules, N₂ molecules and H₂ molecules.", "Our list of phases has no other structure of this formula, so none was compared.", "In a crystal of molecules, the gap in r²SCAN+rVV10 was typically 35 to 45% narrower than by G₀W₀ in our tests."], "values": {"formation_energy_eV_per_atom": -0.608, "energy_above_hull_meV_per_atom": 151, "cohesive_energy_eV_per_atom": 4.95, "band_gap_eV": 2.82, "gap_is_direct": true, "least_direct_gap_eV": 2.82, "density_g_per_cm3": 1.64, "volume_Å3_per_atom": 9.18, "magnetic_order": "none", "covalent_groups_of_non_metals_per_formula_unit": {"C8H8O5P": 2, "C10H8N2": 1, "H2O": 4}, "dimensions_of_bonding": 0, "is_polar": false, "nearest_neighbours_Å": {"O–H": 0.97, "C–H": 1.08, "C–O": 1.23, "C–N": 1.34, "C–C": 1.38, "P–O": 1.51, "Ca–O": 2.29}, "neighbours": {"Ca": "6 O (2 at 2.29, 2 at 2.31 and 2 at 2.37 Å) [CaO₆ octahedron, angles 85 to 95°]", "C1, C4 and C10": "3 C at 1.39 to 1.50 Å", "C2, C3, C5, C6, C8 and C9": "1 H at 1.08 Å and 2 C at 1.38 to 1.40 Å (C–C–C 120 to 121°)", "C7": "2 O at 1.23 and 1.32 Å (124° apart) and 1 C at 1.49 Å", "C11 and C12": "1 H at 1.08 to 1.09 Å, 1 N at 1.34 Å and 1 C at 1.38 Å (N–C–C 123°)", "C13": "2 H at 1.09 and 1.10 Å (107° apart), 1 C at 1.50 Å and 1 P at 1.80 Å (C–C–P 116°)", "P": "3 O (1 at 1.51, 1 at 1.52 and 1 at 1.59 Å) and 1 C at 1.80 Å", "O1": "1 H at 1.00 Å and 1 P at 1.59 Å", "O2 and O4": "2 H at 0.97 to 0.98 Å (107 to 109° apart) and 1 Ca at 2.29 to 2.37 Å", "O3": "1 H at 1.06 Å and 1 C at 1.32 Å", "O5": "1 C at 1.23 Å", "O6": "1 P at 1.51 Å and 1 Ca at 2.31 Å", "O7": "1 P at 1.52 Å", "N": "2 C at 1.34 Å (118° apart)", "H1, H3, H5, H7, H8, H10, H11, H13, H15 and H16": "1 C at 1.08 to 1.10 Å", "H2 and H6": "1 O at 0.98 to 1.00 Å, facing 1 O at 1.63 to 1.73 Å (O–H···O 159 to 161°)", "H4, H9 and H14": "1 O at 0.97 to 0.98 Å, facing 1 O at 1.85 to 1.87 Å (O–H···O 159 to 172°)", "H12": "1 O at 1.06 Å, facing 1 N at 1.54 Å (O–H···N 176°)"}, "lowest_mixture_of_other_formulas": [{"formula": "C", "share_of_atoms": 0.305}, {"formula": "(NH4)2HPO4", "space_group": "P2_1/c", "share_of_atoms": 0.208, "formation_energy_eV_per_atom": -1.097, "structure_is_from": "the Materials Project"}, {"formula": "CaHPO4·2H2O", "space_group": "Cc", "share_of_atoms": 0.169, "formation_energy_eV_per_atom": -1.915, "structure_is_from": "the Materials Project"}, {"formula": "CH4", "space_group": "I-43m", "share_of_atoms": 0.162, "formation_energy_eV_per_atom": -0.258, "structure_is_from": "the Materials Project"}, {"formula": "H2O", "space_group": "R-3", "share_of_atoms": 0.156, "formation_energy_eV_per_atom": -1.067, "structure_is_from": "the Materials Project"}], "energy_above_that_mixture_meV_per_atom": 151}, "structure": {"cell": {"a": 4.907, "b": 6.527, "c": 22.357, "alpha": 85.75, "beta": 83.42, "gamma": 84.72}, "sites": [["Ca", "1a", 0, 0, 0], ["C", "2i", -0.0014, 0.997, 0.2945], ["C", "2i", 0.0789, 0.282, 0.7644], ["C", "2i", 0.0532, 0.7918, 0.2803], ["C", "2i", 0.0928, 0.5285, 0.5213], ["C", "2i", 0.1681, 0.3929, 0.5692], ["C", "2i", 0.1938, 0.8743, 0.7351], ["C", "2i", 0.158, 0.0755, 0.3393], ["C", "2i", 0.2026, 0.7205, 0.5153], ["C", "2i", 0.2711, 0.1538, 0.7935], ["C", "2i", 0.3328, 0.9492, 0.7787], ["C", "2i", 0.3508, 0.4494, 0.6065], ["C", "2i", 0.381, 0.7653, 0.5553], ["C", "2i", 0.4536, 0.1862, 0.1907], ["P", "2i", 0.4395, 0.7109, 0.8843], ["O", "2i", 0.2152, 0.553, 0.8794], ["O", "2i", 0.1999, 0.3066, 0.9883], ["O", "2i", 0.1812, 0.2755, 0.3329], ["O", "2i", 0.2559, 0.8594, 0.0792], ["O", "2i", 0.2637, 0.9609, 0.3778], ["O", "2i", 0.3231, 0.8813, 0.9241], ["O", "2i", 0.3145, 0.4227, 0.0944], ["N", "2i", 0.4579, 0.6315, 0.5997], ["H", "2i", 0.0333, 0.44, 0.7766], ["H", "2i", 0.0129, 0.5956, 0.8852], ["H", "2i", 0.086, 0.2441, 0.5784], ["H", "2i", 0.2134, 0.4006, 0.9525], ["H", "2i", 0.158, 0.8336, 0.4791], ["H", "2i", 0.2597, 0.3725, 0.0221], ["H", "2i", 0.2371, 0.7158, 0.7231], ["H", "2i", 0.2007, 0.6926, 0.3038], ["H", "2i", 0.2928, 0.7104, 0.0859], ["H", "2i", 0.3753, 0.2135, 0.8279], ["H", "2i", 0.2788, 0.0988, 0.1853], ["H", "2i", 0.3222, 0.3126, 0.3619], ["H", "2i", 0.4168, 0.343, 0.6426], ["H", "2i", 0.4311, 0.92, 0.0781], ["H", "2i", 0.3745, 0.3161, 0.2177], ["H", "2i", 0.4707, 0.9121, 0.5523]], "relaxed_in": "r²SCAN+rVV10", "before_relaxation": {"source": "a measured one from the Crystallography Open Database", "space_group": "P-1", "cell": {"a": 4.985, "b": 6.594, "c": 22.857, "alpha": 85.39, "beta": 84.54, "gamma": 85.06}, "sites": [["Ca", "1a", 0, 0, 0], ["C", "2i", 0.0281, 0.9908, 0.2914], ["C", "2i", 0.0439, 0.2765, 0.7657], ["C", "2i", 0.0879, 0.7891, 0.2784], ["C", "2i", 0.0944, 0.5266, 0.5207], ["C", "2i", 0.1529, 0.3984, 0.5692], ["C", "2i", 0.1548, 0.8857, 0.7395], ["C", "2i", 0.1816, 0.0721, 0.3373], ["C", "2i", 0.2094, 0.7122, 0.5159], ["C", "2i", 0.2347, 0.1594, 0.7963], ["C", "2i", 0.2918, 0.9517, 0.7823], ["C", "2i", 0.3327, 0.4595, 0.6062], ["C", "2i", 0.3784, 0.7537, 0.5545], ["C", "2i", 0.4918, 0.1788, 0.1883], ["P", "2i", 0.4111, 0.7204, 0.8855], ["O", "2i", 0.1905, 0.5646, 0.8816], ["O", "2i", 0.2028, 0.3059, 0.9914], ["O", "2i", 0.2102, 0.2682, 0.3294], ["O", "2i", 0.2687, 0.8497, 0.0741], ["O", "2i", 0.2793, 0.9599, 0.3765], ["O", "2i", 0.3071, 0.8886, 0.9235], ["O", "2i", 0.3464, 0.4089, 0.0944], ["N", "2i", 0.4473, 0.6318, 0.5994], ["H", "2i", 0.0014, 0.4101, 0.7758], ["H", "2i", 0.039, 0.615, 0.895], ["H", "2i", 0.0748, 0.2748, 0.577], ["H", "2i", 0.168, 0.352, 0.9574], ["H", "2i", 0.1685, 0.8087, 0.4854], ["H", "2i", 0.185, 0.361, 0.0237], ["H", "2i", 0.1865, 0.7499, 0.7308], ["H", "2i", 0.2111, 0.7028, 0.2986], ["H", "2i", 0.32, 0.7247, 0.075], ["H", "2i", 0.3228, 0.2133, 0.8249], ["H", "2i", 0.3381, 0.0989, 0.1872], ["H", "2i", 0.341, 0.296, 0.3471], ["H", "2i", 0.3746, 0.3705, 0.6383], ["H", "2i", 0.411, 0.911, 0.071], ["H", "2i", 0.433, 0.2921, 0.2122], ["H", "2i", 0.4527, 0.8792, 0.549]]}}, "measured": ["The calculation began from the structure of COD 7239303 (RSC Advances, 2013, doi:10.1039/c3ra44614j)."], "notes_on_the_results": {"notes": ["DFT reaches this structure both by itself and after a learned potential has taken the relaxation's first steps. No distortion of lower symmetry was looked for, except any that an order of spins or orbitals brings, so the crystal may be unstable against one.", "Through its 6 O, Ca shares corners with 2 P. Through its 3 O, P shares a corner with 1 Ca. That count leaves out C and N.", "The strongest bonds, judged by their lengths, form separate CaH₂₄C₁₆P₂O₁₄ and C₁₀H₈N₂ groups, and the shortest contact between those is N–H at 1.54 Å. Between atoms other than H it is O–O at 2.59 Å.", "No moments survive from a start with parallel spins.", "The band gap is direct, at the zone-boundary point k = (0.5, 0.5, 0.5). Here k is in the reciprocal axes of the conventional cell."]}, "run_times": {"relaxation_and_ground_state": ["The learned potential PET-MAD, first guess at the structure, which DFT may not use (77 atoms): 55 s on 4 vCPUs (AMD EPYC).", "r²SCAN+rVV10 single point, 2 runs (77 atoms, 18 k-points, spin-polarised): 26 to 43 s each on 16 vCPUs (Intel Xeon).", "r²SCAN+rVV10 relaxation, 3 runs (77 atoms): from 52 s (12 k-points, 11 steps) to 73 s (18 k-points, 15 steps) on 16 vCPUs (Intel Xeon), summing to 3.2 min.", "r²SCAN+rVV10 single point with band energies, 3 runs (77 atoms, 18 k-points): from 28 s (bands at 15 k-points) to 56 s (bands at 65 k-points) on 16 vCPUs (Intel Xeon), summing to 1.9 min.", "Together these used 1.7 vCPU-hours."]}}